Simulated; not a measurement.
{"material": "amorphous Ge₅₀Si₁₁Se₃₉", "nominal_atomic_percent": {"Ge": 50.0, "Se": 39.0, "Si": 11.0}, "how_its_cells_were_made": "A learned potential (a NEP) cooled 6 melts of about 100 atoms (starting temperature 1200 K) at 0.7 K/ps, under 0.3 GPa, and another, PET-MAD, annealed them. VASP, in r²SCAN+rVV10 without spin, then relaxed each glass's atoms and volume at 0 K. The melts were cooled under a load, which was chosen to bring six trial glasses near their measured densities. So fast a quench leaves more disorder than a real glass has, and the composition may really crystallise or unmix.", "cell": "Number 4 of 6. One cell's values scatter about the glass's.", "atoms_in_the_cell": {"Ge": 50, "Se": 39, "Si": 11}, "structure": {"method": "A learned potential's quench, last relaxed in r²SCAN+rVV10 by our DFT code.", "cubic_cell_side_angstrom": 13.67, "positions_angstrom": {"Ge": [[10.39, 8.97, 0.65], [3.77, 5.75, 8.27], [10.09, 7.3, 7.85], [8.38, 1.57, 1.98], [0.77, 2.95, 2.72], [1.29, 1.88, 8.03], [7.01, 1.86, 9.14], [4.53, 11.66, 12.28], [13.64, 8.26, 3.14], [0.04, 11.34, 0.55], [10.48, 8.33, 5.57], [2.47, 10.89, 11.04], [8.38, 11.26, 3.51], [11.89, 13.52, 2.21], [11.43, 0.71, 5.56], [5.22, 12.75, 0.83], [7.1, 11.07, 8.65], [9.64, 10.44, 10.72], [10.13, 6.93, 1.99], [13.63, 7.53, 12.52], [3.28, 1.76, 4.64], [9.8, 8.37, 12.03], [12.26, 9.92, 1.92], [0.12, 13.4, 5.29], [11.64, 6.86, 11.3], [8.0, 6.04, 8.57], [10.9, 11.5, 3.21], [5.81, 7.14, 9.09], [1.08, 9.71, 12.71], [5.35, 9.4, 8.07], [7.76, 12.19, 10.87], [2.43, 2.76, 10.03], [11.39, 10.75, 5.47], [10.57, 1.6, 3.23], [3.06, 10.3, 8.67], [8.28, 3.67, 7.74], [4.76, 13.45, 4.05], [0.83, 6.05, 8.16], [0.43, 0.44, 3.02], [8.64, 5.27, 10.94], [11.91, 3.59, 2.62], [12.17, 9.76, 8.6], [1.7, 6.02, 11.66], [6.92, 13.24, 2.68], [10.68, 4.86, 12.36], [12.3, 7.25, 8.96], [8.01, 7.9, 2.75], [2.76, 0.73, 11.43], [0.8, 9.74, 7.65], [5.44, 7.67, 11.6]], "Se": [[3.31, 5.38, 13.31], [4.98, 13.62, 10.92], [5.31, 3.79, 3.01], [2.65, 6.35, 3.32], [4.4, 4.04, 9.98], [6.24, 10.07, 11.81], [10.5, 12.54, 6.8], [4.88, 2.45, 6.46], [7.4, 3.19, 11.42], [0.87, 2.56, 0.25], [8.14, 8.63, 5.03], [9.29, 9.74, 8.4], [3.58, 11.79, 2.51], [2.49, 7.4, 9.86], [12.1, 13.0, 13.55], [0.21, 10.96, 5.43], [8.17, 3.95, 1.35], [1.11, 7.78, 6.36], [4.52, 1.37, 0.8], [11.62, 4.95, 4.64], [7.76, 6.95, 12.5], [10.65, 3.95, 8.2], [5.74, 7.59, 2.08], [5.55, 6.15, 5.59], [12.89, 1.03, 8.92], [3.52, 12.64, 7.66], [0.05, 6.57, 1.09], [8.61, 0.29, 13.49], [9.19, 0.54, 9.8], [8.27, 3.64, 5.31], [1.14, 12.82, 10.65], [11.26, 2.58, 12.01], [7.09, 12.63, 6.8], [2.87, 9.0, 0.55], [0.22, 3.46, 6.54], [12.03, 10.78, 10.82], [8.19, 9.95, 1.37], [4.87, 9.76, 5.7], [0.58, 4.15, 10.75]], "Si": [[4.89, 5.99, 3.43], [1.7, 12.8, 1.53], [2.39, 0.91, 0.12], [10.31, 4.74, 1.09], [6.03, 3.91, 5.18], [9.18, 1.71, 11.8], [11.61, 7.08, 3.84], [2.35, 6.84, 1.11], [11.99, 2.34, 7.28], [5.07, 12.01, 5.97], [2.15, 0.42, 6.38]]}}, "density": {"method": "The volume that VASP's r²SCAN+rVV10 gave after the learned potential's quench.", "known_error": "It was about 4% under the measured density in 32 chalcogenide glasses and films.", "g_per_cm3": 4.56}, "thermal_conductivity": {"method": "Calculated by the harmonic theory of Allen and Feldman, in r²SCAN+rVV10 without spin, by our plane-wave PAW DFT code. That relaxed the cell's atoms again at its volume, to 0.003 eV/Å, and found its force constants by perturbation theory, at 300 eV and Γ. They were interpolated to 4×4×4 wavevectors. The long-ranged forces of the Born charges are left out in this cell, and the levels there are smeared by 0.05 eV. A mode's diffusivity sums its couplings to the others by the heat flux, and we gave that sum's delta function a Gaussian's standard deviation of 0.51 meV, which is four spacings of the lower half of the modes. The modes have Bose–Einstein statistics, and the structure is frozen at every temperature. Anharmonicity, the long free paths of sound waves, any electrons' heat and a film's interfaces are left out.", "known_error": "It usually reads low, and it failed its check on changes. For about 35 chalcogenide glasses and films at room temperature, it gave a median of about 0.75 of the measured value, and 0.6 to 1.15 for eight in ten. Most bulk selenides read about 0.7, as did Ge₂Sb₂Te₅, the best-measured film, while one laboratory's films and two Te-rich glasses mostly read high. It followed the changes among bulk Ge–Ga–Se glasses, but among like tellurides it did worse than assuming none. Other temperatures are unchecked, and many such glasses soften or crystallise below 600 K.", "at_300_k_w_per_m_k": 0.233, "along_x_y_and_z_at_300_k_w_per_m_k": [0.244, 0.222, 0.233], "by_temperature_w_per_m_k": {"100 K": 0.202, "150 K": 0.22, "200 K": 0.227, "250 K": 0.231, "300 K": 0.233, "400 K": 0.235, "500 K": 0.236, "600 K": 0.237}, "notes_on_the_results": {"cautions": ["Its response to a field was very uneven, or off by over 10% by the program's estimate, so it was run again without the field."]}}, "run_times": ["r²SCAN+rVV10 relaxation, perturbation theory with a field and Allen–Feldman sums in our DFT code (100 atoms): 902 s on 16 vCPUs (AMD EPYC).", "r²SCAN+rVV10 relaxation, perturbation theory and Allen–Feldman sums in our DFT code (100 atoms): 724 s on 16 vCPUs (AMD EPYC)."]}